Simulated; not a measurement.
{"formula": "YCuSnS3", "space_group": "Cmcm", "property": "elastic stiffness", "method": {"name": "r²SCAN, from the stresses under small strains with the atoms relaxed, at 0 K", "program": "dft", "known_error": "In our tests of r²SCAN on semiconductors and insulators without moments, the bulk modulus was typically 6% from the measured one (167 crystals), and the shear modulus 4%, mostly too high (57)."}, "notes": ["The values leave out spin–orbit coupling.", "The remaining notes are on the crystal's structure and ground state.", "r²SCAN puts Cu's and Ag's filled d levels too high, so such a compound's gap is typically 0.6 to 1.1 eV too narrow, and can close."], "caution": "Some of these results are doubtful; see the notes after them.", "values": {"bulk_modulus_GPa": null, "shear_modulus_GPa": null, "young_modulus_GPa": null, "poisson_ratio": null, "elastically_stable": null, "elastic_constants_GPa": null, "density_g_per_cm3": 4.79}, "structure": {"cell": {"a": 3.881, "b": 12.822, "c": 10.235}, "sites": [["Y", "4a", 0, 0, 0], ["Cu", "4c", 0, 0.4719, 0.25], ["Sn", "4c", 0, 0.7569, 0.25], ["S", "4c", 0, 0.0794, 0.25], ["S", "8f", 0, 0.361, 0.0722]], "relaxed_in": "r²SCAN", "starting_structure": "a calculated one from the Open Quantum Materials Database"}, "ground_state": {"method": "r²SCAN", "program": "dft", "energy_above_hull_meV_per_atom": 50, "magnetic_order": "none"}, "notes_on_the_results": {"notes": ["A strain of about 1% moves atoms by up to 0.55 Å, and that cell ends about 17 meV per atom below the relaxed crystal. So the crystal is unstable, or only a small barrier keeps it from a lower structure, and there are no reliable elastic constants. Atoms of the site Sn move furthest, one of them roughly along a, under the strain ε₃ = +1%, ε₆ = −1.5% (x along a and y in the plane of a and b).", "A linear fit to the stresses all the same gives, in GPa, C₁₁ = 135, C₁₂ = 46.3, C₁₃ = 23.0, C₂₂ = 84.2, C₂₃ = 35.7, C₃₃ = 109, C₄₄ = −3.3, C₅₅ = 35.1, C₆₆ = 10.6 (atoms relaxed under strains of about 1%, x along a and y in the plane of a and b). By those the crystal would be mechanically unstable, but such a fit can't show that it is. These numbers may be far off, and don't count as results.", "That fit includes the lower structure's stress, so its numbers aren't this crystal's."]}, "run_times": {"this_property": ["r²SCAN relaxation in a fixed cell for the elastic constants, 6 runs (12 atoms, 80 k-points): from 9 s (4 steps) to 14 s (5 steps) on 16 vCPUs (AMD EPYC), summing to 71 s."]}}